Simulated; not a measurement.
{"formula": "CsNbNiSe3", "space_group": "P2_1/m", "property": "band gap", "method": {"name": "HSE06, without phonons or spin–orbit coupling", "program": "dft", "known_error": "In our tests HSE06 closed several narrow gaps, of up to 0.3 eV, and an optical one of 0.75 eV. A zero can also be false where the real crystal has a lower symmetry."}, "notes": ["The calculation keeps the crystal's symmetry, so it could miss a gap that needs orbitals or charges to order, or atoms to pair."], "caution": "The crystal's structure or ground state is in some doubt; see the notes after the results.", "values": {"band_gap_eV": 0.0}, "structure": {"cell": {"a": 9.192, "b": 3.702, "c": 9.833, "beta": 116.71}, "sites": [["Cs", "2e", 0.0104, 0.25, 0.2662], ["Ni", "2e", 0.523, 0.25, 0.613], ["Nb", "2e", 0.4657, 0.25, 0.1752], ["Se", "2e", 0.3463, 0.25, 0.8664], ["Se", "2e", 0.6596, 0.25, 0.4516], ["Se", "2e", 0.7452, 0.25, 0.8575]], "relaxed_in": "r²SCAN+rVV10", "starting_structure": "a calculated one from the Open Quantum Materials Database"}, "ground_state": {"method": "r²SCAN+rVV10", "program": "dft", "energy_above_hull_meV_per_atom": 10, "band_gap_eV": 0.0, "magnetic_order": "none"}, "notes_on_the_results": {"notes": ["The bands touch, cross or nearly do, so any gap is under 0.05 eV.", "The band edges aren't followed once the gap has closed, so how far the bands overlap or have crossed is unknown.", "The remaining notes are on the crystal's structure and ground state.", "The ground state's bands, in r²SCAN+rVV10, touch or overlap only slightly, and that functional can close a real gap."]}, "run_times": {"this_property": ["HSE06 single point with band energies, 3 runs (12 atoms, 70 k-points): from 89 s (bands at 6 k-points) to 2.1 min (bands at 17 k-points) on 16 vCPUs (Intel Xeon), summing to 5.3 min.", "HSE06 single point (12 atoms, 70 k-points): 57 s on 16 vCPUs (Intel Xeon).", "Together these used 1.7 vCPU-hours."]}}